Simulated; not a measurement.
{"formula": "MnTeS", "space_group": "P3m1", "property": "orbital make-up of the electronic states", "method": {"name": "r²SCAN+rVV10, with Löwdin's projections of the states", "program": "our DFT code", "known_error": "In our tests on 61 crystals, our DFT code and VASP agreed within 0.05 eV on a centre and 1 point on a share nine times in ten, but another choice of orbitals often changes a share by 10 to 60% of itself, and typically moves a centre by 0.1 eV, or by 0.3 for an early metal's d and 0.7 for a metal's p."}, "notes": ["Our DFT code projects the states on free atoms' orbitals, made orthogonal by Löwdin's method, and our own script averages over energy, so counts and shares are approximate.", "A shell's centre is the mean energy of the middle 80% of its filled states, over all its element's atoms, and its marks are the means around their 10% and 90% points. Its count includes its share of the bonds, so a formally empty shell has one too.", "Energies are from the Fermi level, and states are counted down to −12 eV, or −17 for Te 5s, Te 5p and S 3p. A shell may have gaps between its marks, so its centre is a mean and needn't be a level. Weight in a distant band can pull a mark far out, and the centre too.", "Densities of states are of both spins, and are converged to about 5%, except beside narrow peaks and in dips. Those at the Fermi level are averaged over about 0.1 eV, so beside a steep edge they take in its tail.", "The rest of the states lies in shells that aren't named, such as most elements' outer s, or in no orbital, as between the atoms. Most metals' empty p shells aren't projected on, so their neighbours' counts and shares take in part of that weight.", "These states are calculated without spin–orbit coupling, which would split Te 5p.", "The remaining notes are on the crystal's structure and ground state.", "Without a U, r²SCAN+rVV10 can turn an insulating sulfide or selenide with moments into a metal, as r²SCAN did GaV₄S₈ in our tests, though most such metals had no gap in HSE06 either.", "r²SCAN+rVV10 can give a metal moments that are too large, or that the real one lacks, and can choose the wrong order.", "r²SCAN's large moments on Mn made several metals' volumes over 5% too large in our tests."], "structure": {"cell": {"a": 3.62, "c": 5.772}, "sites": [["Mn", "1a", 0, 0, 0], ["Te", "1b", "1/3", "2/3", 0.2944], ["S", "1c", "2/3", "1/3", 0.8017]], "relaxed_in": "r²SCAN+rVV10", "starting_structure": "a calculated one from the Alexandria database"}, "values": {"filled_shells": {"Mn 3d": {"electrons_per_atom": 5.4, "centre_eV": -3.46, "lower_mark_eV": -5.0, "upper_mark_eV": -1.6}, "Te 5s": {"electrons_per_atom": 1.9, "centre_eV": -11.44, "lower_mark_eV": -12.5, "upper_mark_eV": -7.6}, "Te 5p": {"electrons_per_atom": 4.2, "centre_eV": -3.07, "lower_mark_eV": -5.4, "upper_mark_eV": -1.0}, "S 3p": {"electrons_per_atom": 4.7, "centre_eV": -3.4, "lower_mark_eV": -5.3, "upper_mark_eV": -1.1}}, "states_at_the_fermi_level_per_eV_per_atom": 0.36, "mean_states_per_eV_per_atom_in_ranges_from_the_fermi_level": {"−1.5 to 0 eV": 0.45, "−0.3 to 0 eV": 0.35, "0 to 0.3 eV": 0.33, "0 to 1.5 eV": 0.61}, "shares_at_the_fermi_level_percent": {"Te 5p": 36, "S 3p": 35, "Mn 3d": 24, "Te 5s": 1, "the rest": 4}, "states_at_the_fermi_level_per_eV_per_atom_of_its_element": {"Mn 3d": 0.26, "Te 5s": 0.008, "Te 5p": 0.39, "S 3p": 0.38}}, "ground_state": {"method": "r²SCAN+rVV10", "program": "our DFT code", "energy_above_hull_meV_per_atom": 153, "magnetic_order": "ferromagnetic"}, "notes_on_the_results": {"notes": ["Within 1.5 eV of the Fermi level the density of states, per eV and atom and averaged over about 0.1 eV, is highest (1.51) at +1.20 eV. It stays above half of that from +0.98 to +1.43 eV. Within 1.5 eV of the Fermi level it is lowest (0.28) at +0.70 eV.", "The remaining notes are on the crystal's structure and ground state.", "Another structure of this formula, one built by analogy with a form of ReTeS, in space group F-43m, lies 38 meV per atom below the crystal."]}, "run_times": {"this_property": ["Our DFT code, r²SCAN+rVV10 single point with density of states (3 atoms, 726 k-points, 5,292-point k-mesh for the density of states, spin-polarised): 24 s on 16 vCPUs (Intel Xeon)."]}}